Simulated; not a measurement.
{"formula": "Co2P2O7", "space_group": "P-1", "property": "relaxed structure and formation energy", "method": {"name": "r²SCAN+U (U = 2.3 eV on Co)", "program": "dft", "known_error": "On oxides and halides with a U in our tests, it missed measured formation enthalpies by 0.03 eV per atom and volumes by 1% on average. Its competing phases and elements may have used any of our builds. Put on one zero, their energies agreed within 0.13 meV per atom in nine of ten, but about one magnetic run in fifty ended in another state."}, "notes": ["A learned potential took the relaxation's first steps, and DFT finished it. No distortion of lower symmetry was looked for, except any that an order of spins or orbitals brings, so the crystal may be unstable against one.", "The hull is built from a list of measured and predicted phases of these elements, in the same method. Most of those were relaxed by a learned potential and then loosely by DFT, which in a few left the potential's cell as it was.", "The energies of the metals with a U, and of O₂, F₂ and Cl₂, each have a shift that is fitted to measured formation enthalpies.", "A label such as O1 counts that element's sites, in the structure's order.", "The crystal's structure is within 0.1 Å of space group C2/m.", "The formation energy is relative to Co's fitted energy, black P (measured enthalpies usually start from red P or else from white P, which lies higher) and O₂'s fitted energy.", "Its gap is called direct or indirect in the zone of the magnetic cell, which is twice as large as the crystal's primitive cell and folds its bands.", "In our tests on oxides, the gap in r²SCAN with a U missed measured ones by 0.5 eV on average, and was about as often too wide as too narrow.", "r²SCAN+U can choose the wrong magnetic order, or give one to a crystal that really has none."], "caution": "Some of these results are doubtful; see the notes after them.", "values": {"formation_energy_eV_per_atom": -2.125, "energy_above_hull_meV_per_atom": 8, "band_gap_eV": 3.71, "gap_is_direct": false, "least_direct_gap_eV": 3.77, "density_g_per_cm3": 4.07, "volume_Å3_per_atom": 10.83, "magnetic_order": "antiferromagnetic", "kind_of_order_is_decided_in_this_method": true, "net_moment_μB_per_formula_unit": 0.0, "dimensions_of_bonding": 3, "is_polar": false, "nearest_neighbours_Å": {"P–O": 1.52, "Co–O": 2.05}, "neighbours": {"Co": "6 O at 2.05 to 2.25 Å", "P": "4 O (2 at 1.52, 1 at 1.53 and 1 at 1.57 Å)", "O1": "2 P at 1.57 Å (180° apart)", "O2": "1 P at 1.52 Å and 2 Co at 2.08 Å", "O3": "1 P at 1.52 Å and 2 Co at 2.09 and 2.25 Å", "O4": "1 P at 1.53 Å and 2 Co at 2.05 and 2.25 Å"}, "shortest_distances_of_other_pairs_Å": {"Co–Co": 3.16}, "lowest_mixture_of_other_formulas": [{"formula": "Co3(PO4)2", "space_group": "P2_1/c", "share_of_atoms": 0.591, "formation_energy_eV_per_atom": -2.041, "structure_is_from": "the Materials Project"}, {"formula": "CoP2O6", "space_group": "C2/c", "share_of_atoms": 0.409, "formation_energy_eV_per_atom": -2.231, "structure_is_from": "the Materials Project"}], "energy_above_that_mixture_meV_per_atom": -7}, "measured": ["Measured on Co2P2O7 (P21/c): volume 10.99 Å³/atom (173 K, diffraction)."], "structure": {"cell": {"a": 4.496, "b": 5.278, "c": 5.306, "alpha": 103.89, "beta": 97.86, "gamma": 98.05}, "sites": [["Co", "2i", 0.4953, 0.3082, 0.6871], ["P", "2i", 0.0926, 0.7794, 0.7838], ["O", "1a", 0, 0, 0], ["O", "2i", 0.2126, 0.379, 0.376], ["O", "2i", 0.2757, 0.6173, 0.9258], ["O", "2i", 0.2803, 0.9233, 0.6241]], "relaxed_in": "r²SCAN+U (U = 2.3 eV on Co)", "before_relaxation": {"source": "a calculated one from the Materials Project", "space_group": "P-1", "cell": {"a": 4.47, "b": 5.233, "c": 5.311, "alpha": 103.83, "beta": 97.83, "gamma": 98.24}, "sites": [["Co", "2i", 0.4914, 0.31, 0.6877], ["P", "2i", 0.0935, 0.7797, 0.7848], ["O", "1a", 0, 0, 0], ["O", "2i", 0.2128, 0.3803, 0.3755], ["O", "2i", 0.2774, 0.6163, 0.9256], ["O", "2i", 0.2823, 0.9262, 0.6263]]}}, "notes_on_the_results": {"notes": ["Through its 6 O, Co shares edges with 3 Co, and corners with 6 P. Through its 4 O, P shares corners with 6 Co and 1 P (P–O–P 180°).", "The crystal lies 8 meV per atom above another structure of this formula, a measured one (COD 2006658) in space group P2_1/c. That structure has a formation energy of −2.133 eV per atom and 10.8 Å³ per atom, and is listed with 22 atoms in its primitive cell. On its own mesh of k-points, that structure's gap is 3.8 eV in r²SCAN+U (a full calculation may find another magnetic order, and a gap that differs by about 1 eV).", "Occupations of the d shells' natural orbitals, out of 1 for each spin, with U = 2.3 eV on Co: Co, majority 1.00 × 4, 0.99 and minority 1.00, 0.99, 0.10, 0.08, 0.03.", "The electrons with a U may settle in several states, and this is the lowest that a search found in this cell."]}, "run_times": {"relaxation_and_ground_state": ["r²SCAN+U single point, 11 runs: from 9 s (11 atoms, 96 k-points, light settings) to 28 s (11 atoms, 96 k-points, spin-polarised) on 4 vCPUs (AMD EPYC), summing to 3.5 min.", "r²SCAN+U single point, 15 runs (22 atoms, spin-polarised): from 6 s (48 k-points, light settings) to 67 s (216 k-points) on 16 vCPUs (AMD EPYC), summing to 3.4 min.", "r²SCAN+U search for the lowest filling of the orbitals, 2 runs (spin-polarised, light settings): 17 s (22 atoms, 12 k-points) and 48 s (11 atoms, 30 k-points) on 4 vCPUs (AMD EPYC).", "r²SCAN+U relaxation, 6 runs (spin-polarised): from 14 s (22 atoms, 40 k-points, 9 steps) to 36 s (22 atoms, 216 k-points, 2 steps) on 16 vCPUs (AMD EPYC), summing to 2.6 min.", "r²SCAN+U single point with band energies, 3 runs (22 atoms, 216 k-points, spin-polarised): from 30 s (bands at 30 k-points) to 38 s (bands at 52 k-points) on 16 vCPUs (AMD EPYC), summing to 1.7 min.", "Together these used 2.4 vCPU-hours."]}}